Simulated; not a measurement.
{"formula": "Ca2Pd3GaSi4", "space_group": "P-4m2", "property": "plasma frequency and Fermi velocity", "method": {"name": "r²SCAN", "program": "The DFT code and BoltzTraP2 26.3.1", "known_error": "In our tests on 28 metals, its plasma frequencies missed the measured ones by 13% in the median and were mostly too high, most of all in the magnets Fe and FeSn, at 1.7 and 2.6 times the measured."}, "notes": ["BoltzTraP2 interpolated the bands from 765 irreducible k-points. The sums over the Fermi surface are at 300 K, without spin–orbit coupling. The plasma frequency is Drude's, unscreened. All electrons are taken to have one mean free path λ, which isn't calculated. Correlations that make electrons heavier are left out."], "values": {"plasma_frequency_eV": 5.15, "rms_fermi_velocity_1e5_m_per_s": 7.25, "resistivity_times_mean_free_path_1e-16_ohm_m2": 13.9, "lowest_plasma_frequency_eV": 3.92, "highest_plasma_frequency_eV": 5.67, "resistivity_times_mean_free_path_along_best_axis_1e-16_ohm_m2": 11.8, "resistivity_times_mean_free_path_along_worst_axis_1e-16_ohm_m2": 21.7}, "structure": {"cell": {"a": 4.106, "c": 10.403}, "sites": [["Ca", "2g", 0, 0.5, 0.2529], ["Pd", "1a", 0, 0, 0], ["Pd", "2g", 0, 0.5, 0.6264], ["Ga", "1b", 0.5, 0.5, 0], ["Si", "1c", 0.5, 0.5, 0.5], ["Si", "1d", 0, 0, 0.5], ["Si", "2g", 0, 0.5, 0.8583]], "relaxed_in": "r²SCAN", "starting_structure": "a calculated one from the Alexandria database"}, "ground_state": {"method": "r²SCAN", "program": "dft", "energy_above_hull_meV_per_atom": 29, "magnetic_order": "none"}, "notes_on_the_results": {"notes": ["The plasma frequency is 5.67 eV in the ab plane and 3.92 along c, with a root mean square of 5.15. On their own k-mesh, these sums have 0.34 states per eV and atom at the Fermi level.", "The resistivity times λ is 11.8 × 10⁻¹⁶ Ω m² in the ab plane and 21.7 along c, with a harmonic mean of 13.9."]}, "run_times": {"this_property": ["r²SCAN single point with band energies (10 atoms, 256 k-points, bands at 50 k-points): 18 s on 4 vCPUs (AMD EPYC).", "r²SCAN single point with band energies, 6 runs (10 atoms, 256 k-points): from 12 s (bands at 126 k-points) to 24 s (bands at 765 k-points) on 16 vCPUs (AMD EPYC), summing to 97 s.", "BoltzTraP2, band interpolation and Boltzmann transport, 4 runs (10 atoms, 6 bands): from 4 s (50 irreducible k-points) to 7 s (765 irreducible k-points) on 4 vCPUs (AMD EPYC), summing to 20 s.", "Together these used 28 vCPU-minutes."]}}